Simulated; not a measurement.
{"formula": "Hf5CuSb3", "space_group": "P6_3/mcm", "property": "optical response and colour of a metal", "method": {"name": "r²SCAN", "program": "dft", "known_error": "In our tests on 21 metals, its reflectance near 633 nm missed the measured one by 4 percentage points in the median, but by 19 to 28 in copper, TiN and AuAl₂, and in an earlier test by 38 in VN."}, "notes": ["The spectrum is that of independent particles, without local fields or spin–orbit coupling. The free electrons' damping isn't calculated, but taken as 0.1 eV. The transitions between bands are smeared by 0.1 eV, and their lifetimes, which would smooth peaks and dips, are left out.", "A reflectance is a flat surface's at normal incidence, and the colour is that of its mirror reflection in daylight. They and ε are means over polarisations. The film is free-standing and has that mean ε, and the sunlight is AM1.5G. The sphere is far smaller than the wavelength, and a value for a range is a mean over photon energy.", "The lowest plasmon is taken as the first energy at which ε₁ rises through zero with an ε₂ under 2, or under 5 if that zero is sharp. The strongest peak of energy loss can lie far higher. Over 8 eV ε₁ often grazes zero, so the plasmon can be many eV wide, and another zero could have counted. Its energy hasn't been tested against measurement."], "structure": {"cell": {"a": 8.529, "c": 5.729}, "sites": [["Hf", "4d", "1/3", "2/3", 0], ["Hf", "6g", 0.2627, 0, 0.25], ["Cu", "2b", 0, 0, 0], ["Sb", "6g", 0.6136, 0, 0.25]], "relaxed_in": "r²SCAN", "starting_structure": "a calculated one from the Materials Project"}, "values": {"unscreened_plasma_energy_of_free_electrons_eV": 3.11, "least_unscreened_plasma_energy_over_polarisations_eV": 2.44, "polarisation_of_plasmon_and_onset": "along c", "lowest_plasmon_eV": 18.49, "interband_onset_eV": null, "reflectance_percent": {"450 nm": 45, "550 nm": 51, "633 nm": 51, "650 nm": 51}, "permittivity_at_633_nm": {"ε1": 5.1, "ε2": 21}, "interband_ε2": {"0.5 eV": 68, "0.75 eV": 47, "1 eV": 34, "1.25 eV": 26, "1.5 eV": 22, "2 eV": 20, "3 eV": 13, "5 eV": 12}, "colour_CIELAB": {"L*": 77, "a*": -3, "b*": 5, "C*": 6}, "sunlight_absorbed_by_an_opaque_piece_percent": 45, "daylight_through_a_10_nm_film_percent": 22, "width_of_hyperbolic_range_eV": 0.0, "absorption_of_a_small_sphere_in_water_um2_per_um3": {"400 to 700 nm": 14, "700 to 1350 nm": 5.5}, "mean_interband_ε2_from_800_to_2500_nm": 37}, "ground_state": {"method": "r²SCAN", "program": "dft", "energy_above_hull_meV_per_atom": 0, "magnetic_order": "none"}, "notes_on_the_results": {"notes": ["The free electrons' plasma energy is 3.11 eV (2.4 across c and 4.1 along c). The plasmon is given for light polarised along c, where the crystal conducts best. That polarisation's ε₁ first rises through zero at 1.33 eV, but with an ε₂ of 26 that is too damped to count as a plasmon. The lowest zero that is sharp, or has little loss, is the plasmon at 18.49 eV.", "For light polarised along c, the ε₂ of the transitions between bands is already over 1 at 0.3 eV, the lowest energy that is looked at, so no onset is given. A clear window, in which it stays under 1 just above the plasmon, is looked for only where the plasmon lies under 5 eV.", "At 633 nm, depending on the polarisation, it reflects 50% across c and 53% along c, a contrast of 3 points.", "The absorption of a small sphere of it in water has no strong, clear peak between 0.5 and 5 eV, but rises to 40 μm² per μm³ by 5 eV. The sphere's plasmon needs ε₁ near −3.5 and a small ε₂.", "From 4.46 eV to 5.68 eV, ε₁ is negative for one polarisation and positive for another, and that is the widest of several such stretches. But to count as hyperbolic it has to be larger in size than ε₂ in both, and no such range is 0.05 eV wide. Within that stretch it comes nearest at 4.68 eV, where ε is 2.3 + 12i across c and −1.6 + 12i along c."]}, "run_times": {"this_property": ["r²SCAN single point with independent-particle optics (18 atoms, 200 k-points, 154 empty bands): 43 min on 16 vCPUs (AMD EPYC)."]}}